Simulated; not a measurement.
{"formula": "Ag6W3O8(TeO3)4", "space_group": "C2/c", "property": "point defect", "of": {"defect": "Sb on Te's site", "site": ["Te", "8f", 0.2293, 0.3687, 0.6455]}, "method": {"name": "HSE06 supercell at one k-point, with the atoms held where r²SCAN left them after a search in PBEsol, and corrected for its size", "program": "VASP 6.6.1, with our DFT code for the band gap and the permittivities, and pydefect 0.10.1 for the correction", "known_error": "Twenty donors' levels were 0.13 eV from measured ones on average, but the eight deeper than 0.1 eV were 0.3 off and the worst 1.2; it binds localised holes less deeply than our study in r²SCAN, by up to 2 eV in the widest gaps."}, "notes": ["Only the nearest neighbours are listed, so longer bonds may be left out.", "In such a compound of W, HSE06's gap may be too wide as well as too narrow, and the levels' depths err with it.", "The remaining notes are on the crystal's structure and ground state.", "r²SCAN puts Cu's and Ag's filled d levels too high, so such a compound's gap is typically 0.8 to 1.5 eV too narrow, and can close.", "With spin–orbit coupling a gap in r²SCAN is usually too narrow, so it needn't be nearer the real one than the gap without."], "caution": "Some of these results are doubtful; see the notes after them.", "values": {"host_band_gap_eV": 3.89, "stable_charges": [0, -1], "further_charges_may_be_stable": true, "transition_levels": [{"charges": "0/-1", "above_valence_band_eV": null, "below_conduction_band_eV": null}]}, "structure": {"cell": {"a": 29.822, "b": 6.733, "c": 9.532, "beta": 91.77}, "sites": [["Ag", "8f", 0.0289, 0.1014, 0.4054], ["Ag", "8f", 0.1062, 0.15, 0.7025], ["Ag", "8f", 0.1846, 0.1819, 0.9814], ["W", "4e", 0, 0.5645, 0.25], ["W", "8f", 0.1648, 0.3074, 0.344], ["Te", "8f", 0.08, 0.3584, 0.037], ["Te", "8f", 0.2293, 0.3687, 0.6455], ["O", "8f", 0.0296, 0.3053, 0.1482], ["O", "8f", 0.0329, 0.2726, 0.6518], ["O", "8f", 0.0463, 0.4968, 0.8893], ["O", "8f", 0.0828, 0.1156, 0.9465], ["O", "8f", 0.1248, 0.1861, 0.2304], ["O", "8f", 0.1473, 0.4392, 0.8369], ["O", "8f", 0.1499, 0.2374, 0.5163], ["O", "8f", 0.2075, 0.367, 0.1743], ["O", "8f", 0.2091, 0.0567, 0.336], ["O", "8f", 0.2278, 0.4119, 0.4474]], "relaxed_in": "r²SCAN", "starting_structure": "a measured one from the Crystallography Open Database"}, "ground_state": {"method": "r²SCAN", "program": "our DFT code", "energy_above_hull_meV_per_atom": 10, "magnetic_order": "none"}, "notes_on_the_results": {"notes": ["Charges from +1 to −1 were calculated, in a supercell of 132 atoms whose images lie 11.7 Å apart. There, at one mean-value k-point, away from Γ, VASP relaxed ten defect structures with PBEsol, and then, with r²SCAN, the best at each charge that the defect held. A relaxation stops, often at its first step in the second functional, once it is predicted to gain under 4 meV more in the first or 8 meV in the second, and that gain is counted. One that runs out of steps may have up to 50 meV left. The size correction (after Kumagai and Oba) uses a static permittivity of 17 to 28 by axis. Of two sites it is on the one that is lowest at a charge of −1, by 0.59 eV in PBEsol. Its other charges were started only there, and on another site its levels may differ.", "VASP then ran HSE06 on two of the defect's structures and on the perfect cell, with the atoms held. Those are the states that were stable in r²SCAN or might become so, and the hybrid hasn't tested any other charge. The valence-band top is the perfect cell's highest level, moved by r²SCAN's step from its k-point to the true top, and the gap of 3.9 eV is HSE06's by our DFT code. These values leave out spin–orbit coupling, which narrows the ground state's gap by 0.11 eV.", "As the Fermi level rises through the gap, the defect's charge goes from 0 to −1. (0/−1) isn't settled: at a charge of 0, the study in r²SCAN, with self-interaction taken out, traps its hole, and the hybrid binds it less than that study does, and by under 0.6 eV if at all, on a structure from that study. It isn't known whether the defect can turn positive.", "Counting from the valence-band top, the study from r²SCAN's energies, in the same gap, has (0/−1) at 0.92 eV. That study's energy at a charge of 0 isn't plain r²SCAN's, whose self-interaction tends to spread a carrier. The trapped hole's energy is taken from its orbital, as calculated in the same structure without that carrier.", "At a charge of −1, it has 3 O at 2.01 Å, where Te had 3 O at 1.91 Å.", "With self-interaction taken out, the study in r²SCAN traps a hole 0.92 eV from the valence-band top, at a charge of 0. Methods can differ by half an eV or more on such a carrier, even on one structure.", "These further numbers aren't settled. A state at a charge of 0 isn't counted, since a carrier is bound less than in r²SCAN with its self-interaction taken out. If it is counted, then by HSE06's own states, at 0 and −1, (0/−1) lies 0.46 eV above the valence-band top.", "No starting structure put a second hole into the first one's distortion, so a state with two may lie lower than any here, which would deepen its level or add one.", "The remaining notes are on the crystal's structure and ground state.", "The ground state's band edges weren't searched for again with spin–orbit coupling, so its gap with that may be too wide."]}, "run_times": {"this_property": ["Our DFT code, r²SCAN single point (66 atoms, 15 k-points): 19 s on 16 vCPUs (AMD EPYC).", "Our DFT code, HSE06 single point with band energies (66 atoms, 6 k-points, bands at 5 k-points): 8.6 min on 32 vCPUs (AMD EPYC).", "Our DFT code, r²SCAN single point with band energies (66 atoms, 25 k-points, bands at 4 k-points): 22 s on 16 vCPUs (AMD EPYC).", "Our DFT code, r²SCAN DFPT Γ-point phonons, permittivity and Born charges with their ground state (66 atoms, 25 k-points, further k-points of its own for the field's response): 34 min on 16 vCPUs (AMD EPYC).", "pydefect, finite-size charge corrections, 18 runs: 2 to 9 s each on 4 vCPUs (AMD EPYC), summing to 65 s.", "Its runs, timed or not, include those on the perfect crystal, and the semilocal search for the defect's structures."]}}